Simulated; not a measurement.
{"formula": "Ge3Sb2O9", "space_group": "P6_3/m", "property": "point defect", "of": {"defect": "Ge vacancy"}, "method": {"name": "r²SCAN+rVV10 supercell at one k-point, searched from several starting structures in PBEsol, corrected for its size, and set against HSE06's band edges", "program": "VASP 6.6.1, with our DFT code for the band edges and the permittivity, and pydefect 0.10.1 for the correction"}, "notes": ["Charges from +2 to −4 were calculated, in a supercell of 84 atoms whose images lie 9.5 Å apart. There, at one mean-value k-point, away from Γ, VASP relaxed 43 defect structures with PBEsol, and then, with r²SCAN+rVV10, the best at each charge that the defect held. A relaxation stops, often at its first step in the second functional, once it is predicted to gain under 4 meV more in the first or 8 meV in the second, and that gain is counted. One that runs out of steps may have up to 50 meV left. The size correction (after Kumagai and Oba) uses a static permittivity of 6.8 to 9.0 by axis.", "Only the nearest neighbours are listed, so longer bonds may be left out.", "The remaining notes are on the crystal's structure and ground state.", "The gap in r²SCAN+rVV10 is typically 20 to 30% too narrow, by our tests."], "caution": "Some of these results are doubtful; see the notes after them.", "values": {"stable_charges": null, "transition_levels": null, "formation_energy_with_fermi_level_at_valence_band_top_eV": null, "formation_energy_with_fermi_level_in_mid_gap_eV": null}, "structure": {"cell": {"a": 7.061, "c": 9.54}, "sites": [["Ge", "6h", 0.0815, 0.29, 0.25], ["Sb", "4f", "1/3", "2/3", 0.5184], ["O", "6h", 0.2649, 0.1917, 0.25], ["O", "12i", 0.0976, 0.433, 0.0985]], "relaxed_in": "r²SCAN+rVV10", "starting_structure": "a measured one from the Crystallography Open Database"}, "ground_state": {"method": "r²SCAN+rVV10", "program": "our DFT code", "energy_above_hull_meV_per_atom": 54, "magnetic_order": "none"}, "notes_on_the_results": {"notes": ["The band edges are HSE06's, by our DFT code, 4.5 eV apart. Aligned by the mean electrostatic potential, HSE06's valence-band top lies 0.50 eV below r²SCAN+rVV10's, and its conduction-band bottom 0.37 eV above r²SCAN+rVV10's, whose gap is 3.60 eV with the supercell's settings. These values leave out spin–orbit coupling, which narrows the ground state's gap by 0.02 eV. Unless it is said below, a deep level stays put while those edges move, so its depth changes by that edge's shift.", "The defect's levels aren't settled, since at a charge of +2, 0, −1, −2, −3 and −4 the whole cell rearranged. Started from the same rearrangement, the perfect supercell gains nothing that matters in PBEsol, so the rearrangement is the defect's own, and reaches too far for this cell.", "The study goes on without counting those runs of the defect, so none of the numbers below is settled. That leaves no calculated state at a charge of +2, −3 and −4, though one there may be stable. It may lie far lower, so any formation energy below may be far too high, and any charge beyond those that were calculated is a guess. As the Fermi level rises through the gap, the defect's charge goes from +1 to 0, then −1, then −2. (+1/0) lies 0.92 eV above the valence-band top and 3.55 eV below the conduction-band bottom. (0/−1) lies 1.03 eV above the valence-band top and 3.44 eV below the conduction-band bottom. (−1/−2) lies 1.46 eV above the valence-band top and 3.01 eV below the conduction-band bottom.", "At a charge of −2, one O atom nearby moves 2.6 Å, into the empty site, and then has 1 O at 1.46 Å, while one other O atom moves 1.4 Å towards the site. At a charge of −1, with one unpaired electron and 70% of the atoms' spin on two O, one O atom nearby moves 2.5 Å, into the empty site, and then has 1 O at 1.38 Å, while one other O atom moves 1.3 Å towards the site. At a charge of 0, one O atom nearby moves 2.4 Å, into the empty site, and then has 2 O at 1.44 to 1.52 Å, while one other O atom moves 1.3 Å towards the site. At a charge of +1, with one unpaired electron and 81% of the atoms' spin on two O, one O atom nearby moves 2.3 Å, into the empty site, and then has 2 O at 1.30 to 1.49 Å, while one other O atom moves 1.4 Å towards the site.", "Formation energy, not settled: 5.58 eV with the Fermi level in mid-gap (6.63 eV at the valence-band top and 1.11 eV at the conduction-band bottom), under the conditions of growth that favour the defect most, with a chemical potential, counted from the element at 0 K, of −1.35 eV for Ge, in equilibrium with solid GeO₂ from the Materials Project, solid Sb₂O₃ from the Materials Project and solid SbO₂ from the Materials Project. Under the conditions that favour it least, it costs 0.47 eV more. These energies put the crystal 54 meV per atom above its competing phases of other formulas, so it is taken as level with them, which narrows the chemical potentials' range or fixes them.", "At a charge of −1 the defect can capture an electron from the conduction-band bottom, which frees 3.01 eV. Its luminescence isn't settled, since its levels aren't, so these numbers are only for information. The atoms then move, by 9.4 amu^½ Å in mass-weighted distance, and give 1.39 eV to phonons, so the emission peaks at 1.62 eV. Of that relaxation, 0.41 eV is the correction for the cell's size, mostly for the ions' polarisation beyond it. The motion and its forces are only those within the cell. By the forces that set off that motion, the phonons' mean energy is 52 meV, and so the Huang–Rhys factor is 27. That makes the band 0.64 eV wide at half its height in the cold, and 0.73 eV at 300 K. The two states' parabolas cross 0.47 eV up, which is the classical barrier to capture without light. Any error in HSE06's gap passes into these energies.", "At a charge of +2, 0, −1, −2, −3 and −4 at least one starting structure didn't settle, or rearranged the whole cell, and is left out. At a charge of −2 or above, the vacancy's holes can bond the anions around it in many ways. So further starting structures brought those anions together, or moved one towards the empty site. The most promising new structures, if any, were also relaxed in r²SCAN+rVV10, and count where it finds them clearly lower. A still lower one isn't ruled out.", "These further numbers aren't settled. States at a charge of +2, 0, −1, −2, −3 and −4 aren't counted, since the whole cell rearranged. If they are counted, then by r²SCAN+rVV10's own states, at +2, +1, 0, −1, −2, −3 and −4, (+2/0) lies 0.21 eV above the valence-band top, (0/−2) lies 1.81 eV above the valence-band top, (−2/−4) lies 2.01 eV below the conduction-band bottom, the uncounted state at a charge of −1 misses being stable by 0.45 eV and the uncounted state at a charge of −3 misses being stable by 0.18 eV. The formation energy in mid-gap is then 4.89 eV, under the conditions of growth that favour the defect most."], "on_the_method": {"known_error": "This sort of defect wasn't checked systematically, but donors' levels deeper than 0.1 eV were 0.4 eV from measured ones on average, and anion vacancies' 0.6 eV; formation energies were 0.5 eV off for Schottky and Frenkel pairs, nearly all in halides, and a like calculation of neutral oxygen vacancies was 0.8 eV off."}}, "run_times": {"this_property": ["Our DFT code, r²SCAN single point (28 atoms, 48 k-points): 13 s on 4 vCPUs (AMD EPYC).", "Our DFT code, r²SCAN single point (28 atoms, 108 k-points): 10 s on 16 vCPUs (AMD EPYC).", "Our DFT code, r²SCAN single point with band energies, 3 runs (28 atoms, 48 k-points): from 8 s (bands at 14 k-points) to 14 s (bands at 39 k-points) on 16 vCPUs (AMD EPYC), summing to 31 s.", "Our DFT code, HSE06 single point with band energies (28 atoms, 18 k-points, bands at 1 k-point): 85 s on 16 vCPUs (Intel Xeon).", "Our DFT code, r²SCAN single point with band energies (28 atoms, 48 k-points, bands at 4 k-points): 11 s on 4 vCPUs (AMD EPYC).", "Our DFT code, r²SCAN DFPT Γ-point phonons, permittivity and Born charges with their ground state (28 atoms, 48 k-points, further k-points of its own for the field's response): 7 s on one H100 GPU.", "pydefect, finite-size charge corrections, 44 runs: 2 to 4 s each on 4 vCPUs, summing to 1.8 min.", "Its runs, timed or not, include those on the perfect crystal, and any on an element, but not those behind its hull of competing phases."]}}